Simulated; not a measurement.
{"formula": "NH4Be2(BO3)F2", "space_group": "R3", "property": "second-order optical susceptibility", "method": {"name": "r²SCAN perturbation theory to third order, for the electrons at low frequency with the ions held, on the structure from r²SCAN+rVV10", "program": "The DFT code, with our own scripts for the figures over directions", "known_error": "In our tests on 17 crystals with gaps over 1.5 eV in r²SCAN, a main entry was typically 15% from the one measured with infrared light and at worst 3 times it, in NaNO₂, and small entries were far rougher."}, "notes": ["The response has local fields but no excitons, and keeps r²SCAN's own gap, which is about 6.8 eV on its k-mesh, though a mesh can miss the band edges.", "d is half of χ⁽²⁾, in Voigt's notation with x along a and z along c. Symmetry, and Kleinman's at low frequency, gives the entries that aren't listed, and all change sign in the inverted crystal.", "A powder's d is Kurtz and Perry's root mean square over orientations, which ignores phase matching. The largest d is a size, without its sign.", "Miller's ratio is the powder's d over the cube of the mean linear susceptibility.", "The groups that contain hydrogen are held in one orientation here. In a real crystal such groups often turn or are disordered, which can average their share of the effect away.", "The remaining notes are on the crystal's structure and ground state.", "The gap in r²SCAN+rVV10 is typically 20 to 30% too narrow, by our tests."], "values": {"powder_d_pm_per_V": 0.41, "largest_d_with_pump_and_harmonic_polarised_alike_pm_per_V": 0.59, "light_polarised_for_that_d": "at θ = 85° from z and φ = 4° from x", "d_pm_per_V": {"d11": -0.57, "d22": 0.12, "d33": -0.08, "d31": -0.05}, "refractive_indices_for_light_polarised": {"across c": 1.517, "along c": 1.443}, "miller_ratio_pm_per_V": 0.219}, "structure": {"cell": {"a": 4.439, "c": 18.847}, "sites": [["N", "3a", 0, 0, 0], ["H", "3a", 0, 0, 0.0538], ["H", "9b", 0.08, 0.5424, 0.6493], ["Be", "3a", 0, 0, 0.1939], ["Be", "3a", 0, 0, 0.8011], ["B", "3a", 0, 0, 0.4986], ["O", "9b", 0.025, 0.6679, 0.1653], ["F", "3a", 0, 0, 0.2762], ["F", "3a", 0, 0, 0.7213]], "relaxed_in": "r²SCAN+rVV10", "starting_structure": "a calculated one from the Open Quantum Materials Database"}, "ground_state": {"method": "r²SCAN+rVV10", "program": "dft", "energy_above_hull_meV_per_atom": 0, "magnetic_order": "none"}, "run_times": {"this_property": ["r²SCAN DFPT Raman tensors and χ⁽²⁾ with their ground state (13 atoms, 4×4×4 k-mesh, 5×5×5 k-mesh for the density and further k-points of its own for the field's response): 14 s on 16 vCPUs (AMD EPYC)."]}}